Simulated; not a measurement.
{"formula": "Ti3Pt3Al2", "space_group": "P6_3/mcm", "property": "orbital make-up of the electronic states", "method": {"name": "r²SCAN, with Löwdin's projections of the states", "program": "our DFT code", "known_error": "In our tests on 61 crystals, our DFT code and VASP agreed within 0.05 eV on a centre and 1 point on a share nine times in ten, but another choice of orbitals often changes a share by 10 to 60% of itself, and typically moves a centre by 0.1 eV, or by 0.3 for an early metal's d and 0.7 for a metal's p."}, "notes": ["Our DFT code projects the states on free atoms' orbitals, made orthogonal by Löwdin's method, and our own script averages over energy, so counts and shares are approximate.", "A shell's centre is the mean energy of the middle 80% of its filled states, over all its element's atoms, and its marks are the means around their 10% and 90% points. Its count includes its share of the bonds, so a formally empty shell has one too.", "Energies are from the Fermi level, and states are counted down to −12 eV, or −17 for Ti 3d and Al 3p. A shell may have gaps between its marks, so its centre is a mean and needn't be a level. Weight in a distant band can pull a mark far out, and the centre too.", "Densities of states are of both spins, and are converged to about 5%, except beside narrow peaks and in dips. Those at the Fermi level are averaged over about 0.1 eV, so beside a steep edge they take in its tail.", "The rest of the states lies in shells that aren't named, such as most elements' outer s, or in no orbital, as between the atoms. Most metals' empty p shells aren't projected on, so their neighbours' counts and shares take in part of that weight.", "These states are calculated without spin–orbit coupling, which would split Pt 5d."], "values": {"filled_shells": {"Ti 3d": {"electrons_per_atom": 2.8, "centre_eV": -2.0, "lower_mark_eV": -5.2, "upper_mark_eV": -0.3}, "Pt 5d": {"electrons_per_atom": 8.9, "centre_eV": -4.4, "lower_mark_eV": -5.8, "upper_mark_eV": -2.7}, "Al 3p": {"electrons_per_atom": 2.5, "centre_eV": -4.31, "lower_mark_eV": -7.9, "upper_mark_eV": -0.6}}, "states_at_the_fermi_level_per_eV_per_atom": 0.48, "mean_states_per_eV_per_atom_in_ranges_from_the_fermi_level": {"−1.5 to 0 eV": 0.66, "−0.3 to 0 eV": 0.62, "0 to 0.3 eV": 0.47, "0 to 1.5 eV": 0.9}, "shares_at_the_fermi_level_percent": {"Ti 3d": 60, "Al 3p": 15, "Pt 5d": 12, "the rest": 13}, "states_at_the_fermi_level_per_eV_per_atom_of_its_element": {"Ti 3d": 0.77, "Pt 5d": 0.15, "Al 3p": 0.28}}, "structure": {"cell": {"a": 7.595, "c": 5.059}, "sites": [["Ti", "6g", 0.2464, 0, 0.25], ["Pt", "6g", 0.6027, 0, 0.25], ["Al", "4d", "1/3", "2/3", 0]], "relaxed_in": "r²SCAN", "starting_structure": "a calculated one from the Alexandria database"}, "ground_state": {"method": "r²SCAN", "program": "our DFT code", "energy_above_hull_meV_per_atom": 31, "magnetic_order": "none"}, "notes_on_the_results": {"notes": ["Within 1.5 eV of the Fermi level the density of states, per eV and atom and averaged over about 0.1 eV, is highest (1.96) at +0.70 eV. It stays above half of that from +0.53 to +0.93 eV. Within 1.5 eV of the Fermi level it is lowest (0.29) at +0.35 eV."]}, "run_times": {"this_property": ["Our DFT code, r²SCAN single point with density of states (16 atoms, 252 k-points, 1,300-point k-mesh for the density of states): 25 s on 16 vCPUs (AMD EPYC)."]}}